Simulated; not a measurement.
{"formula": "HfVF6", "space_group": "C2/m", "property": "effective masses", "method": {"name": "r²SCAN+U without spin–orbit coupling or phonons, as the bare bands' conductivity masses, averaged over each edge's carriers at 300 K", "program": "The DFT code and BoltzTraP2 26.3.1"}, "notes": ["A carrier's mass is the harmonic mean over directions.", "The distance to the next band is the least at one k-point, among the states within 0.1 eV of the edge.", "The masses are averaged over magnetic domains.", "The moments are held in their order, which a real crystal may have lost at 300 K. Another order, even of nearly the same energy, can halve or double a heavy mass.", "These masses can depend strongly on the U, and with the same U two codes differed by a quarter in one of our tests. Real carriers in such a crystal may hop as small polarons, which are left out.", "The remaining notes are on the crystal's structure and ground state.", "In our tests on five chlorides and bromides, the gap in r²SCAN with a U was up to 1.5 eV too narrow. We have tested no fluoride, whose gap may be several eV too narrow.", "r²SCAN+U can choose the wrong magnetic order, or give one to a crystal that really has none."], "caution": "Some of these results are doubtful; see the notes after them.", "structure": {"cell": {"a": 9.853, "b": 5.761, "c": 5.687, "beta": 125.25}, "sites": [["Hf", "2a", 0, 0, 0], ["V", "2d", 0, 0.5, 0.5], ["F", "4i", 0.2454, 0, 0.1891], ["F", "8j", 0.0281, 0.2454, 0.2737]], "relaxed_in": "r²SCAN+U (U = 1 eV on V)", "starting_structure": "a calculated one from the Alexandria database"}, "values": {"electron_mass_mₑ": 1.6, "electron_masses_by_direction_mₑ": {"normal to the bc plane": 1.3, "along b": 1.8, "along c": 1.8}, "electron_density_of_states_mass_mₑ": 1.5, "effective_density_of_conduction_states_at_300_K_per_cm3": 4.8e+19, "distance_to_the_next_conduction_band_of_its_spin_eV": 0.01, "hole_mass_mₑ": 19, "hole_masses_by_direction_mₑ": {"at 2° from the normal to the bc plane": 16, "along b": 21, "at 2° from c": 22}, "hole_density_of_states_mass_mₑ": 25, "effective_density_of_valence_states_at_300_K_per_cm3": 3.1e+21, "distance_to_the_next_valence_band_of_its_spin_eV": 0.0}, "ground_state": {"method": "r²SCAN+U", "program": "dft", "energy_above_hull_meV_per_atom": 0, "magnetic_order": "antiferromagnetic"}, "notes_on_the_results": {"notes": ["The magnetic cell is twice as large as the crystal's primitive cell. That folds the bands, so the next band can be the same one, brought from another wavevector.", "A check of the slopes at some points suggests that the interpolation makes the electrons about 8% too heavy."], "on_the_method": {"known_error": "We have no test on magnets or on bands as narrow as its holes', whose masses depend strongly on the functional and the U, and whose real carriers often hop as small polarons."}}, "run_times": {"this_property": ["r²SCAN+U single point with band energies, 6 runs (16 atoms, 192 k-points, spin-polarised): from 21 s (bands at 1 k-point) to 70 s (bands at 309 k-points) on 16 vCPUs (AMD EPYC), summing to 4.5 min.", "BoltzTraP2, band interpolation and Boltzmann transport (16 atoms, 20 bands, 634 irreducible k-points): 12 s on 4 vCPUs (AMD EPYC).", "Together these used 72 vCPU-minutes."]}}